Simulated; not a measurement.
{"formula": "Ba2Sr2P2O", "space_group": "I4/mmm", "property": "effective masses", "method": {"name": "r²SCAN+rVV10 without spin–orbit coupling or phonons, as the bare bands' conductivity masses, averaged over each edge's carriers at 300 K", "program": "The DFT code and BoltzTraP2 26.3.1", "known_error": "In our tests against HSE06 with spin–orbit coupling, r²SCAN's mean masses were 8% off for the electrons of 12 semiconductors and 13% off for the holes of nine, which were mostly too light."}, "notes": ["A carrier's mass is the harmonic mean over directions.", "The distance to the next band is the least at one k-point, among the states within 0.1 eV of the edge.", "Coordinates of k are in the reciprocal axes of the conventional cell."], "caution": "The crystal's structure or ground state is in some doubt; see the notes after the results.", "values": {"electron_mass_mₑ": 0.29, "electron_masses_by_direction_mₑ": {"in the ab plane": 0.22, "along c": 1.0}, "electron_density_of_states_mass_mₑ": 0.34, "effective_density_of_conduction_states_at_300_K_per_cm3": 5e+18, "conduction_bottom_at": "zone-boundary point k = (0, 0, 1)", "distance_to_the_next_conduction_band_eV": 1.4, "hole_mass_mₑ": 0.42, "hole_masses_by_direction_mₑ": {"in the ab plane": 0.3, "along c": 1.8}, "hole_density_of_states_mass_mₑ": 0.91, "effective_density_of_valence_states_at_300_K_per_cm3": 2.2e+19, "valence_top_at": "zone-boundary point k = (0, 0, 1)", "distance_to_the_next_valence_band_eV": 0.0}, "structure": {"cell": {"a": 4.855, "c": 16.71}, "sites": [["Ba", "4e", 0, 0, 0.1734], ["Sr", "4c", 0, 0.5, 0], ["P", "4e", 0, 0, 0.3697], ["O", "2a", 0, 0, 0]], "relaxed_in": "r²SCAN+rVV10", "starting_structure": "a calculated one, made by putting other elements into a structure from the Materials Project or the Crystallography Open Database and relaxing it with the learned potential PET-OMat"}, "ground_state": {"method": "r²SCAN+rVV10", "program": "dft", "energy_above_hull_meV_per_atom": 0, "magnetic_order": "none"}, "notes_on_the_results": {"notes": ["Two bands meet at the valence top.", "The remaining notes are on the crystal's structure and ground state.", "At its size, the gap in r²SCAN+rVV10 is typically 20 to 40% too narrow, by our tests, and can be under half the real one."]}, "run_times": {"this_property": ["r²SCAN+rVV10 single point with band energies, 2 runs (7 atoms, 147 k-points): 11 s (bands at 38 k-points) and 15 s (bands at 92 k-points) on 4 vCPUs (AMD EPYC).", "r²SCAN+rVV10 single point with band energies, 4 runs (7 atoms, 147 k-points): from 7 s (bands at 139 k-points) to 11 s (bands at 235 k-points) on 16 vCPUs (AMD EPYC), summing to 36 s.", "BoltzTraP2, band interpolation and Boltzmann transport (7 atoms, 4 bands, 476 irreducible k-points): 22 s on 4 vCPUs (AMD EPYC).", "Together these used 13 vCPU-minutes."]}}